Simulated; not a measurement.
{"formula": "Nb2S3", "space_group": "P2_1/m", "property": "magnetic moments under pressure", "method": {"name": "r²SCAN, from cells of slightly less and more volume with the shape and atoms relaxed, at 0 K", "program": "dft", "known_error": "In our tests of r²SCAN on three strongly magnetic metals, the net moment's fall with pressure was within 12% of the measured one in two of them, but three times too small in YFe₂, and in 29 crystals whose d ln m/d ln V was 1 or more, another meta-GGA found no magnetic order in half, and typically differed by a factor of two in the rest."}, "caution": "Some of these results are doubtful; see the notes after them.", "values": {"log_moment_slope_with_log_volume": null, "hydrostatic_bulk_modulus_GPa": 85.3}, "structure": {"cell": {"a": 6.225, "b": 3.377, "c": 8.883, "beta": 102.77}, "sites": [["Nb", "2e", 0.1207, 0.25, 0.1362], ["Nb", "2e", 0.3145, 0.25, 0.5077], ["S", "2e", 0.5224, 0.25, 0.3031], ["S", "2e", 0.7377, 0.25, 0.0131], ["S", "2e", 0.9625, 0.25, 0.6565]], "relaxed_in": "r²SCAN", "starting_structure": "a calculated one from the Open Quantum Materials Database"}, "ground_state": {"method": "r²SCAN", "program": "dft", "energy_above_hull_meV_per_atom": 80, "magnetic_order": "ferromagnetic", "kind_of_order_is_decided_in_this_method": false}, "notes_on_the_results": {"notes": ["With 2% less and more volume (steps of 0.02 in ln V), and the shape and atoms relaxed, in the same magnetic order, the pressure changes by +1.79 and −1.63 GPa, which is a bulk modulus of 85.3 GPa. Each 1% of volume changes a by 0.38%, b by 0.35% and c by 0.31%, and the angles too.", "The moments are too weak for a slope, at 0.037 μB per atom. From the squeezed cell to the stretched one, the integral of the spin density's size is 0.023, 0.037 and 0.042 μB per atom.", "Its elastic constants didn't settle whether the structure is mechanically stable, and these results are for it with its symmetry kept.", "The remaining notes are on the crystal's structure and ground state.", "The crystal lies 80 meV per atom above another structure of this formula, one from our own calculations in space group P6_322.", "The magnetic order is undecided, since the lowest states are too close to rank with confidence. DFT often gives a metal weak moments that the real one lacks, so this one's may not be real."]}, "run_times": {"this_property": ["r²SCAN relaxation in a fixed cell, 9 runs (10 atoms, 480 k-points, spin-polarised): from 30 s (3 steps) to 1.7 min (6 steps) on 16 vCPUs (AMD EPYC), summing to 8.9 min."]}}